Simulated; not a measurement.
{"formula": "Ti5CuGa4", "space_group": "P4/mmm", "property": "magnetic moments under pressure", "method": {"name": "r²SCAN, from cells of slightly less and more volume with the shape and atoms relaxed, at 0 K", "program": "dft", "known_error": "In our tests of r²SCAN on three strongly magnetic metals, the net moment's fall with pressure was within 12% of the measured one in two of them, but three times too small in YFe₂, and in 29 crystals whose d ln m/d ln V was 1 or more, another meta-GGA found no magnetic order in half, and typically differed by a factor of two in the rest."}, "notes": ["The remaining notes are on the crystal's structure and ground state.", "r²SCAN can give a metal moments that are too large, or that the real one lacks, and can choose the wrong order."], "caution": "The crystal's structure or ground state is in some doubt; see the notes after the results.", "values": {"log_moment_slope_with_log_volume": 1.9, "hydrostatic_bulk_modulus_GPa": 128}, "structure": {"cell": {"a": 2.791, "c": 19.521}, "sites": [["Ti", "1a", 0, 0, 0], ["Ti", "2g", 0, 0, 0.2033], ["Ti", "2g", 0, 0, 0.406], ["Cu", "1d", 0.5, 0.5, 0.5], ["Ga", "2h", 0.5, 0.5, 0.1016], ["Ga", "2h", 0.5, 0.5, 0.3043]], "relaxed_in": "r²SCAN", "starting_structure": "a calculated one from the Alexandria database"}, "ground_state": {"method": "r²SCAN", "program": "dft", "energy_above_hull_meV_per_atom": 31, "magnetic_order": "antiferromagnetic"}, "notes_on_the_results": {"notes": ["With 2% less and more volume (steps of 0.02 in ln V), and the shape and atoms relaxed, in the same magnetic order, the pressure changes by +2.67 and −2.45 GPa, which is a bulk modulus of 128 GPa. Each 1% of volume changes a by 0.34% and c by 0.31%.", "The integral of the spin density's size, which is 0.20 μB per atom, changes by −3.55% when squeezed and by +4.06% when stretched, so d ln m/d ln V is 1.90.", "The remaining notes are on the crystal's structure and ground state.", "In its magnetic order, a distortion strains the crystal by up to 0.3% and shifts atoms by up to 0.02 Å, which is averaged out in the structure that is given."]}, "run_times": {"this_property": ["r²SCAN relaxation in a fixed cell, 6 runs (40 atoms, 156 k-points, spin-polarised): from 4.9 min to 8.2 min (both of those: 3 steps) on 16 vCPUs, summing to 39 min."]}}